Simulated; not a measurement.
{"formula": "Ba2AcNpO6", "space_group": "P2_1/c", "property": "effective masses", "method": {"name": "r²SCAN without spin–orbit coupling or phonons, as the bare bands' conductivity masses, averaged over each edge's carriers at 300 K", "program": "The DFT code and BoltzTraP2 26.3.1"}, "notes": ["A carrier's mass is the harmonic mean over directions.", "The distance to the next band is the least at one k-point, among the states within 0.1 eV of the edge.", "The moments are held in their order, which a real crystal may have lost at 300 K. Another order, even of nearly the same energy, can halve or double a heavy mass.", "Values are capped at 50 mₑ. A heavier mass is only rough, and the interpolation's noise can make it far too light.", "In reality an actinide's 5f bands are much changed by spin–orbit coupling and by correlation, which are left out, so the figures for any edge that is made of them are only a rough guide.", "The remaining notes are on the crystal's structure and ground state.", "A partly filled 5f shell has several states in r²SCAN, and a calculation can end in one that is up to 0.1 eV per atom above the lowest, with another gap and another ranking of the magnetic orders.", "The ground state's moments on neptunium are the spins alone, without the orbital moments that spin–orbit coupling brings. The real moments on neptunium, and their order, may be quite different, or they may vanish.", "r²SCAN puts the filled 5f levels of neptunium too high and the empty ones too low, so the real gap may be much wider than r²SCAN's, as it was by 1.5 to 2 eV in our tests of three dioxides.", "With spin–orbit coupling a gap in r²SCAN is usually too narrow, so it needn't be nearer the real one than the gap without.", "r²SCAN can choose the wrong magnetic order, or give one to a crystal that really has none."], "caution": "Some of these results are doubtful; see the notes after them.", "values": {"electron_mass_mₑ": "over 50", "electron_masses_by_direction_mₑ": {"along b": 35, "at 18° from the normal to the bc plane": "over 50", "at 18° from c": "over 50"}, "electron_density_of_states_mass_mₑ": 20, "effective_density_of_conduction_states_at_300_K_per_cm3": 2.3e+21, "distance_to_the_next_conduction_band_of_its_spin_eV": 0.0, "hole_mass_mₑ": 20, "hole_masses_by_direction_mₑ": {"at 20° from the normal to the bc plane": 13, "along b": 14, "at 20° from c": "over 50"}, "hole_density_of_states_mass_mₑ": 10, "effective_density_of_valence_states_at_300_K_per_cm3": 8.4e+20, "distance_to_the_next_valence_band_of_its_spin_eV": 0.0}, "structure": {"cell": {"a": 6.324, "b": 6.377, "c": 10.926, "beta": 124.82}, "sites": [["Ba", "4e", 0.2569, 0.0344, 0.7494], ["Ac", "2a", 0, 0, 0], ["Np", "2d", 0.5, 0, 0.5], ["O", "4e", 0.174, 0.0342, 0.2687], ["O", "4e", 0.2718, 0.6888, 0.0443], ["O", "4e", 0.3643, 0.2271, 0.0537]], "relaxed_in": "r²SCAN", "starting_structure": "a calculated one from the Alexandria database"}, "ground_state": {"method": "r²SCAN", "program": "dft", "energy_above_hull_meV_per_atom": 6, "magnetic_order": "antiferromagnetic"}, "notes_on_the_results": {"notes": ["Electrons: 34.6 mₑ along b, 63 at 18° from the normal to the bc plane and 630 at 18° from c, with a harmonic mean of 65. Their density-of-states mass, with all bands and valleys, is 20.2 mₑ. At the edge's own wavevector, the next band of its spin lies 0.01 eV higher. Among the states within 0.1 eV of the edge, that vertical distance falls to zero.", "Holes: 12.6 mₑ at 20° from the normal to the bc plane, 14.2 along b and 760 at 20° from c, with a harmonic mean of 19.8. Their density-of-states mass, with all bands and valleys, is 10.4 mₑ. At the edge's own wavevector, the next band of its spin lies 0.09 eV lower. Among the states within 0.1 eV of the edge, that vertical distance falls to zero.", "The gap of these bands, 1.16 eV, is well under HSE06's, 3.20, so their edges may be other states than the real ones, or have other shapes.", "The magnetic cell is twice as large as the crystal's primitive cell. That folds the bands, so the next band can be the same one, brought from another wavevector.", "The interpolation failed our checks on a uniform k-mesh of 80 points, so these masses are from one of 224, with any finer points near the band edges.", "The remaining notes are on the crystal's structure and ground state.", "The ground state's band edges weren't searched for again with spin–orbit coupling, so its gap with that may be too wide."], "on_the_method": {"known_error": "We have no test on magnets or on bands as narrow as its electrons' and holes', whose masses depend strongly on the functional, and whose real carriers often hop as small polarons."}}, "run_times": {"this_property": ["r²SCAN single point with band energies, 14 runs (40 atoms, 54 k-points, spin-polarised): from 52 s (bands at 1 k-point) to 13 min (bands at 312 k-points) on 16 vCPUs, summing to 90 min.", "BoltzTraP2, band interpolation and Boltzmann transport, 2 runs (40 atoms, 22 bands): 4 s (52 irreducible k-points) and 7 s (412 irreducible k-points) on 4 vCPUs.", "Together these used 24 vCPU-hours."]}}